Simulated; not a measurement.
{"formula": "Co5In6", "space_group": "Immm", "property": "Bader charges", "method": {"name": "r²SCAN, with Bader's analysis of the density", "program": "our DFT code", "known_error": "In our tests on over 100 crystals, our DFT code's and VASP's mean charges of an element differed by 0.01 e in the median, and by about 0.3 e at most, in perchlorates, where our DFT code's match a calculation with all the electrons."}, "notes": ["Sites are numbered by element in the order of the structure's list, and are given only where an element's atoms differ by 0.05 e or more.", "A Bader charge is not an oxidation state: in a salt it's usually smaller, and in an alloy it also counts how the atoms share the space.", "Our own script averages the atoms' charges, and gives any maximum of the density on a bond between two like atoms of a non-metal or metalloid to those atoms.", "Electrons between the atoms, as in an electride, count as an atom's unless the density has a maximum there.", "The remaining notes are on the crystal's structure and ground state.", "r²SCAN puts the magnetic metals Cr, Fe and Co too low in energy beside many of their compounds, so one that has been made can seem unstable, most of all where that element is among its competing phases.", "r²SCAN can give a metal moments that are too large, or that the real one lacks, and can choose the wrong order."], "caution": "The crystal's structure or ground state is in some doubt; see the notes after the results.", "values": {"mean_charges_e": {"Co": -0.3, "In": 0.25}, "charges_of_unlike_sites_e": {"Co1": -0.38, "Co2": -0.33, "Co3": -0.22}, "mean_basin_volumes_Å3": {"Co": 14.3, "In": 18.2}}, "structure": {"cell": {"a": 4.422, "b": 6.182, "c": 13.199}, "sites": [["Co", "2a", 0, 0, 0], ["Co", "4i", 0, 0, 0.3291], ["Co", "4j", 0.5, 0, 0.1643], ["In", "4h", 0, 0.2411, 0.5], ["In", "8l", 0, 0.2546, 0.163]], "relaxed_in": "r²SCAN", "starting_structure": "a guess, made by putting other elements into a known structure and scaling its cell"}, "ground_state": {"method": "r²SCAN", "program": "our DFT code", "energy_above_hull_meV_per_atom": 155, "magnetic_order": "antiferromagnetic"}, "notes_on_the_results": {"notes": ["The remaining notes are on the crystal's structure and ground state.", "In its magnetic order, a distortion strains the crystal by up to 0.8% and shifts atoms by up to 0.03 Å, which is averaged out in the structure that is given."]}, "run_times": {"this_property": ["Our DFT code, r²SCAN single point with Bader charges (22 atoms, 240 k-points, spin-polarised): 91 s on 16 vCPUs (AMD EPYC)."]}}